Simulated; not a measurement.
{"formula": "IrCu2Zn2", "space_group": "C2/c", "property": "orbital make-up of the electronic states", "method": {"name": "r²SCAN, with Löwdin's projections of the states", "program": "our DFT code", "known_error": "In our tests on 61 crystals, our DFT code and VASP agreed within 0.05 eV on a centre and 1 point on a share nine times in ten, but another choice of orbitals often changes a share by 10 to 60% of itself, and typically moves a centre by 0.1 eV, or by 0.3 for an early metal's d and 0.7 for a metal's p."}, "notes": ["Our DFT code projects the states on free atoms' orbitals, made orthogonal by Löwdin's method, and our own script averages over energy, so counts and shares are approximate.", "A shell's centre is the mean energy of the middle 80% of its filled states, over all its element's atoms, and its marks are the means around their 10% and 90% points. Its count includes its share of the bonds, so a formally empty shell has one too.", "In our tests against measurement (in arXiv:1505.05245 and arXiv:2007.11150), r²SCAN put the d states of Zn and Cd 1.6 to 3.2 eV too high.", "Energies are from the Fermi level, and states are counted down to −12 eV, or −17 for Zn 3d. A shell may have gaps between its marks, so its centre is a mean and needn't be a level. Weight in a distant band can pull a mark far out, and the centre too.", "Densities of states are of both spins, and are converged to about 5%, except beside narrow peaks and in dips. Those at the Fermi level are averaged over about 0.1 eV, so beside a steep edge they take in its tail.", "These states are calculated without spin–orbit coupling, which would split Ir 5d."], "caution": "Some of these results are doubtful; see the notes after them.", "structure": {"cell": {"a": 8.804, "b": 4.664, "c": 6.773, "beta": 112.52}, "sites": [["Ir", "4e", 0, 0.1665, 0.25], ["Cu", "8f", 0.1001, 0.3399, 0.9495], ["Zn", "8f", 0.197, 0.1612, 0.6498]], "relaxed_in": "r²SCAN", "starting_structure": "a calculated one from the Alexandria database"}, "values": {"filled_shells": {"Ir 5d": {"electrons_per_atom": 8.6, "centre_eV": -2.51, "lower_mark_eV": -5.4, "upper_mark_eV": -0.8}, "Cu 3d": {"electrons_per_atom": 9.8, "centre_eV": -2.99, "lower_mark_eV": -4.3, "upper_mark_eV": -1.6}, "Zn 3d": {"electrons_per_atom": 10.0, "centre_eV": -7.43, "lower_mark_eV": -7.9, "upper_mark_eV": -6.6}}, "states_at_the_fermi_level_per_eV_per_atom": 0.35, "mean_states_per_eV_per_atom_in_ranges_from_the_fermi_level": {"−1.5 to 0 eV": 0.78, "−0.3 to 0 eV": 0.4, "0 to 0.3 eV": 0.33, "0 to 1.5 eV": 0.29}, "shares_at_the_fermi_level_percent": {"Ir 5d": 34, "Cu 3d": 16, "Zn 3d": 1, "the rest": 49}, "states_at_the_fermi_level_per_eV_per_atom_of_its_element": {"Ir 5d": 0.59, "Cu 3d": 0.14, "Zn 3d": 0.011}}, "ground_state": {"method": "r²SCAN", "program": "our DFT code", "energy_above_hull_meV_per_atom": 65, "magnetic_order": "none"}, "notes_on_the_results": {"notes": ["Within 1.5 eV of the Fermi level the density of states, per eV and atom and averaged over about 0.1 eV, is highest (1.32) at −1.35 eV. Within 1.5 eV of the Fermi level it is lowest (0.26) at +1.30 eV.", "The rest of the states lies in shells that aren't named, such as most elements' outer s, or in no orbital, as between the atoms. At the Fermi level it is so large that the named shells are a poor description. Most metals' empty p shells aren't projected on, so their neighbours' counts and shares take in part of that weight."]}, "run_times": {"this_property": ["Our DFT code, r²SCAN single point with density of states (10 atoms, 486 k-points, 2,816-point k-mesh for the density of states): 33 s on 16 vCPUs (AMD EPYC)."]}}